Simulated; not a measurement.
{"material": "amorphous SiO₂/largely crystalline HfO₂ with an oxide layer of 50% Ta and 50% Tl", "family": "dipole layers between amorphous silica and largely crystalline hafnia", "design": {"dopant": "Tl", "codopant": "Ta", "share": 50}, "added_cations_1e14_per_cm2": {"Ta": 3.63, "Tl": 3.63}, "method": "Learned potentials made this structure. NEP89 quenched the two films, and PET-MAD relaxed them, and then, with every mass set to 25 u, melted the middle of the stack at 5000 K, held it at 3200 K for 4.5 ps, cooled it to 1400 K in 9 ps and then to 100 K, and relaxed it. r²SCAN at 500 eV (PAW, Γ point, dipole correction) then relaxed it for up to 12 steps, towards 0.12 eV/Å. Atoms tagged 0 stayed where the potentials put them, and those tagged 2 moved as one body. The undoped stacks' and crystalline oxides' values were calculated beforehand in the DFT code, with the same PAW files. A threshold shift is the vacuum step of a blank, which is the same stack with a layer of HfO₂, less this stack's.", "check_against_measurements": "This method missed its check: for six elements, differences between mean shifts were 0.32 V off, where 0.25 was allowed and predicting no change gives 0.44. That supports a large change's direction, and not its size. The other quantities are unchecked. No measured shift was compared for Tl.", "limits": "There is no silicon channel, gate metal or fixed charge, and the layer was put at the interface by hand. The potentials have no explicit long-range electrostatics. PET-MAD's energies favour large dipoles more than r²SCAN's do, so it probably exaggerates differences between layers. The slab's free faces can set its gap. The melt's height is fixed by an assumed volume for each oxide, which the added thickness mostly repeats.", "note": "This is one small glass. Its step scatters from glass to glass by 0.6 to 1.2 V, depending on the layer, so only the mean of many is a prediction. A state's shares are as the DFT code divides it among the atoms, and another division would give other shares.", "zero_of_the_shifts": "The blank only adds HfO₂ to HfO₂, which should shift nothing, yet its vacuum step lies 0.26 ± 0.05 V from that of the stack with no layer, for an unknown cause. So the zero of these shifts is unsure by about that much, and those from the blank were mostly more negative than the measured ones.", "threshold_shift_of_all_cells_V": {"mean": -0.627, "standard_error": 0.073, "cells": 128, "mean_from_the_stack_with_no_layer": -0.362}, "r2SCAN": {"vacuum_step_hafnia_less_silica_eV": -0.847, "slab_gap_eV": 3.524, "highest_filled_state_shares": {"O": 0.56, "Si": 0.0, "Hf": 0.04, "Tl": 0.4, "Ta": 0.01}, "lowest_empty_state_shares": {"O": 0.36, "Si": 0.01, "Hf": 0.06, "Tl": 0.48, "Ta": 0.09}, "threshold_shift_V": -0.069, "largest_force_left_eV_per_angstrom": 0.085, "dopants": {"Ta": {"effective_coordination_number": 4.37, "oxygen_bond_angstrom": 1.899, "share_of_its_oxygens_on_Si": 0.29, "share_of_its_oxygens_on_Hf": 0.53}, "Tl": {"effective_coordination_number": 3.84, "oxygen_bond_angstrom": 2.681, "share_of_its_oxygens_on_Si": 0.38, "share_of_its_oxygens_on_Hf": 0.62}}, "Si_O_Si_bridges": 44, "oxygens_on_one_Si": 8, "O_O_bonds": 0}, "structure_from_the_learned_potentials": {"cell_angstrom": [10.5, 10.5, 30.0], "elements": "O O O O O O O O O O Si O O Si O Si O Si Si Si O O Si O Si Si O O O O O O O O O Si Si Si Si O O O O Si Si Si Si O O O O O O Si O Si Si Si O Si Si O O O Si O O O O O O O O O Hf O O Hf O O O O Hf Hf O Hf Hf O O O O O O O Hf Hf Hf O O O Hf O O O O Hf O O O O O Hf Hf O O O O Hf O O O Hf Hf O O Hf Hf O O O Hf O Hf O O Hf Hf O Hf O Hf O O O O Tl O O Ta O Tl O Ta Tl O O O O Tl O Ta Ta O O", "tags": "11111101011001100110110011000111111010000000110010101101010001010100000021221212222211112112111112211221111222121222221121212211222221111121221111111111111111111111", "positions_angstrom": [[1.931, 4.748, 11.988], [6.836, 5.999, 17.132], [10.108, 10.033, 11.078], [1.714, 0.492, 9.775], [10.043, 4.519, 11.004], [10.395, 3.406, 13.345], [4.453, 9.65, 6.994], [9.434, 0.798, 13.096], [8.537, 1.467, 6.546], [8.743, 6.727, 11.32], [3.424, 4.435, 11.464], [7.376, 3.233, 5.233], [0.946, 4.693, 7.235], [4.236, 4.711, 14.371], [5.554, 0.023, 10.713], [6.876, 3.673, 9.156], [5.668, 2.308, 6.758], [4.134, 9.572, 14.131], [1.965, 2.024, 10.377], [7.638, 4.477, 6.274], [7.533, 4.686, 10.215], [6.95, 2.12, 9.707], [7.037, 1.801, 6.018], [3.736, 7.984, 9.053], [0.248, 1.827, 13.104], [0.189, 10.351, 9.641], [4.227, 7.091, 6.647], [0.634, 2.072, 6.826], [2.06, 8.692, 7.128], [9.475, 8.518, 13.18], [4.401, 4.332, 12.76], [4.004, 5.676, 10.532], [4.565, 8.785, 15.514], [1.007, 1.919, 11.676], [1.197, 7.578, 19.079], [10.15, 5.696, 7.258], [9.16, 6.931, 12.924], [1.544, 3.213, 7.564], [5.978, 0.838, 9.405], [6.539, 0.26, 5.641], [0.088, 8.867, 8.96], [5.784, 6.479, 8.623], [7.687, 3.846, 7.772], [4.573, 2.698, 7.884], [6.033, 9.284, 11.636], [4.771, 6.966, 9.833], [0.469, 8.68, 7.378], [9.09, 5.178, 6.133], [5.604, 7.863, 10.942], [5.279, 3.87, 8.798], [5.389, 9.503, 13.086], [10.352, 9.984, 6.602], [3.31, 2.88, 10.867], [9.135, 9.852, 12.32], [9.738, 0.863, 8.733], [0.376, 4.658, 12.395], [5.798, 6.813, 7.016], [8.97, 5.48, 10.273], [4.536, 1.378, 8.84], [9.944, 0.983, 7.132], [3.575, 8.362, 7.464], [7.616, 9.606, 11.83], [6.461, 5.6, 6.187], [2.904, 8.642, 13.716], [6.073, 9.755, 6.857], [3.828, 0.644, 14.443], [9.519, 5.755, 8.752], [6.605, 8.215, 6.705], [3.15, 3.108, 7.223], [6.627, 10.364, 8.273], [1.504, 2.949, 9.152], [10.481, 7.232, 6.861], [4.665, 1.351, 22.95], [2.993, 5.684, 14.622], [1.162, 8.072, 24.34], [1.16, 9.326, 22.756], [8.273, 5.025, 19.149], [6.411, 5.487, 23.239], [2.777, 1.084, 17.05], [1.165, 6.6, 22.952], [6.411, 4.112, 24.709], [8.159, 9.328, 22.757], [9.912, 5.489, 23.239], [4.664, 2.82, 24.341], [4.27, 2.624, 18.884], [1.111, 3.799, 20.559], [10.024, 1.068, 19.113], [9.992, 5.228, 21.134], [8.162, 6.603, 22.949], [8.302, 0.066, 19.122], [0.566, 4.952, 18.755], [1.165, 4.074, 22.76], [5.099, 7.662, 19.494], [6.421, 10.095, 21.128], [3.245, 6.642, 19.296], [1.239, 9.003, 20.728], [2.91, 1.26, 19.236], [2.914, 1.673, 24.767], [2.912, 4.114, 24.718], [1.198, 10.164, 19.041], [8.083, 3.791, 20.724], [9.907, 1.674, 24.767], [2.914, 6.924, 24.767], [6.424, 5.261, 21.085], [7.38, 3.468, 15.215], [6.483, 6.135, 19.137], [1.182, 2.435, 18.899], [6.412, 9.364, 24.715], [8.163, 1.356, 22.941], [4.662, 6.602, 22.948], [2.869, 0.017, 21.078], [9.91, 0.238, 23.24], [4.592, 3.727, 20.538], [6.411, 6.921, 24.766], [9.912, 6.924, 24.765], [4.668, 9.327, 22.754], [4.659, 4.075, 22.758], [2.912, 0.238, 23.239], [2.992, 7.986, 20.834], [10.028, 0.019, 21.071], [1.161, 1.35, 22.956], [4.606, 9.324, 20.601], [4.664, 8.072, 24.339], [9.737, 2.656, 20.51], [2.912, 9.365, 24.708], [8.162, 2.822, 24.336], [2.963, 7.47, 15.458], [4.407, 10.376, 18.973], [8.162, 4.08, 22.754], [6.417, 1.671, 24.764], [8.161, 8.072, 24.34], [9.911, 4.115, 24.711], [6.414, 0.235, 23.239], [2.711, 5.215, 20.83], [2.804, 2.655, 20.884], [9.73, 6.55, 19.494], [8.264, 9.326, 20.643], [10.157, 10.463, 17.18], [1.162, 2.824, 24.344], [4.678, 5.162, 19.103], [2.913, 5.486, 23.244], [9.907, 9.365, 24.712], [7.801, 7.563, 19.746], [3.28, 7.01, 17.372], [9.962, 8.001, 20.884], [6.202, 2.224, 13.314], [9.522, 7.705, 17.734], [9.372, 4.955, 16.28], [7.457, 5.252, 15.49], [0.008, 6.048, 13.13], [6.275, 8.918, 17.188], [9.306, 2.474, 17.696], [10.478, 3.849, 17.261], [8.37, 0.866, 15.781], [1.335, 3.264, 16.13], [1.22, 8.309, 15.961], [8.087, 6.377, 14.006], [3.961, 3.266, 15.108], [6.224, 1.672, 18.065], [6.439, 2.75, 20.438], [2.654, 1.889, 15.451], [0.459, 8.826, 17.538], [1.195, 1.318, 14.298], [5.61, 5.406, 14.812]]}, "structure_after_r2SCAN": {"cell_angstrom": [10.5, 10.5, 30.0], "elements": "O O O O O O O O O O Si O O Si O Si O Si Si Si O O Si O Si Si O O O O O O O O O Si Si Si Si O O O O Si Si Si Si O O O O O O Si O Si Si Si O Si Si O O O Si O O O O O O O O O Hf O O Hf O O O O Hf Hf O Hf Hf O O O O O O O Hf Hf Hf O O O Hf O O O O Hf O O O O O Hf Hf O O O O Hf O O O Hf Hf O O Hf Hf O O O Hf O Hf O O Hf Hf O Hf O Hf O O O O Tl O O Ta O Tl O Ta Tl O O O O Tl O Ta Ta O O", "tags": "11111101011001100110110011000111111010000000110010101101010001010100000021221212222211112112111112211221111222121222221121212211222221111121221111111111111111111111", "positions_angstrom": [[1.932, 4.7, 11.939], [6.784, 6.051, 17.021], [10.081, 10.04, 11.061], [1.716, 0.479, 9.755], [10.034, 4.501, 10.978], [10.381, 3.406, 13.308], [4.453, 9.65, 6.994], [9.434, 0.803, 13.078], [8.537, 1.467, 6.546], [8.768, 6.741, 11.288], [3.427, 4.411, 11.414], [7.376, 3.233, 5.233], [0.946, 4.693, 7.235], [4.254, 4.777, 14.276], [5.574, 0.009, 10.704], [6.876, 3.673, 9.156], [5.668, 2.308, 6.758], [4.076, 9.663, 14.067], [1.968, 2.007, 10.362], [7.638, 4.477, 6.274], [7.528, 4.694, 10.208], [6.953, 2.12, 9.699], [7.037, 1.801, 6.018], [3.736, 7.984, 9.053], [0.242, 1.83, 13.068], [0.188, 10.35, 9.637], [4.227, 7.091, 6.647], [0.634, 2.072, 6.826], [2.06, 8.692, 7.128], [9.519, 8.519, 13.157], [4.418, 4.313, 12.69], [3.985, 5.67, 10.492], [4.428, 8.86, 15.458], [0.99, 1.914, 11.639], [1.09, 7.602, 18.955], [10.15, 5.696, 7.258], [9.201, 6.938, 12.885], [1.544, 3.213, 7.564], [5.978, 0.838, 9.405], [6.539, 0.26, 5.641], [0.088, 8.867, 8.96], [5.784, 6.479, 8.623], [7.687, 3.846, 7.772], [4.573, 2.698, 7.884], [6.03, 9.271, 11.637], [4.766, 6.964, 9.83], [0.469, 8.68, 7.378], [9.09, 5.178, 6.133], [5.604, 7.85, 10.938], [5.279, 3.87, 8.798], [5.361, 9.494, 13.07], [10.352, 9.984, 6.602], [3.322, 2.847, 10.837], [9.137, 9.85, 12.319], [9.738, 0.863, 8.733], [0.381, 4.647, 12.356], [5.798, 6.813, 7.016], [8.968, 5.48, 10.266], [4.536, 1.378, 8.84], [9.944, 0.983, 7.132], [3.575, 8.362, 7.464], [7.612, 9.58, 11.86], [6.461, 5.6, 6.187], [2.805, 8.808, 13.619], [6.073, 9.755, 6.857], [3.877, 0.76, 14.346], [9.519, 5.755, 8.752], [6.605, 8.215, 6.705], [3.15, 3.108, 7.223], [6.627, 10.364, 8.273], [1.504, 2.949, 9.152], [10.481, 7.232, 6.861], [4.578, 1.359, 22.806], [3.025, 5.784, 14.442], [1.076, 8.08, 24.196], [1.074, 9.334, 22.613], [8.19, 5.054, 19.021], [6.325, 5.496, 23.095], [2.725, 1.112, 16.936], [1.078, 6.609, 22.808], [6.324, 4.121, 24.566], [8.072, 9.336, 22.613], [9.826, 5.498, 23.096], [4.578, 2.829, 24.197], [4.173, 2.673, 18.742], [1.029, 3.819, 20.436], [9.947, 1.081, 18.955], [9.901, 5.248, 21.0], [8.075, 6.612, 22.806], [8.225, 0.088, 18.968], [0.51, 4.99, 18.656], [1.079, 4.083, 22.616], [5.008, 7.706, 19.308], [6.34, 10.108, 20.981], [3.154, 6.674, 19.14], [1.152, 9.028, 20.585], [2.836, 1.291, 19.113], [2.828, 1.681, 24.623], [2.825, 4.122, 24.574], [1.122, 10.187, 18.886], [8.0, 3.814, 20.582], [9.821, 1.682, 24.623], [2.828, 6.933, 24.624], [6.334, 5.282, 20.943], [7.356, 3.487, 15.228], [6.402, 6.171, 19.018], [1.105, 2.474, 18.751], [6.325, 9.373, 24.571], [8.076, 1.364, 22.797], [4.576, 6.611, 22.804], [2.782, 0.034, 20.935], [9.823, 0.246, 23.096], [4.502, 3.766, 20.388], [6.324, 6.93, 24.623], [9.826, 6.932, 24.622], [4.582, 9.335, 22.611], [4.573, 4.084, 22.615], [2.825, 0.247, 23.096], [2.911, 8.011, 20.672], [9.956, 0.044, 20.915], [1.075, 1.359, 22.813], [4.526, 9.348, 20.45], [4.577, 8.08, 24.195], [9.646, 2.682, 20.341], [2.826, 9.373, 24.565], [8.076, 2.83, 24.192], [2.841, 7.549, 15.298], [4.341, 10.427, 18.843], [8.076, 4.088, 22.61], [6.33, 1.679, 24.62], [8.075, 8.081, 24.197], [9.824, 4.124, 24.567], [6.328, 0.244, 23.095], [2.631, 5.238, 20.684], [2.723, 2.677, 20.762], [9.643, 6.584, 19.372], [8.182, 9.357, 20.502], [10.085, 10.469, 17.026], [1.076, 2.832, 24.2], [4.592, 5.206, 18.951], [2.827, 5.494, 23.1], [9.821, 9.374, 24.568], [7.708, 7.594, 19.632], [3.104, 7.074, 17.217], [9.873, 8.027, 20.762], [6.139, 2.189, 13.336], [9.419, 7.749, 17.62], [9.368, 4.998, 16.213], [7.458, 5.272, 15.426], [0.052, 6.056, 13.071], [6.248, 8.909, 17.03], [9.262, 2.486, 17.523], [10.467, 3.86, 17.171], [8.26, 0.847, 15.697], [1.335, 3.342, 16.017], [1.049, 8.288, 15.774], [8.123, 6.382, 13.946], [3.951, 3.368, 15.067], [6.128, 1.696, 17.924], [6.353, 2.783, 20.277], [2.652, 1.971, 15.37], [0.38, 8.824, 17.389], [1.219, 1.337, 14.237], [5.644, 5.452, 14.676]]}, "run_times": ["melt and quench of 2 cells with the learned potential PET-MAD, 64 runs (164 atoms): 2,117 to 5,622 s each on 4 vCPUs (AMD EPYC, Intel Xeon).", "r²SCAN relaxation, 128 runs (164 atoms): 115 to 777 s each on 16 vCPUs (AMD EPYC, Intel Xeon).", "HSE06 single point, 4 runs (164 atoms): 643 to 810 s each on 16 vCPUs (AMD EPYC)."]}